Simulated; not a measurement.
{"series": "Sb through openings in monolayer 1H-MoS₂", "what_changes": "the opening", "about": "These values are gathered from the members' own records, and the series may have further members that aren't given here. A pair of members is compared in the methods that have both. The methods disagree on it if two put it in opposite orders, each by more than any stated margin, and it's otherwise too close to tell if one is within that margin. Signs are counted likewise. A percentage is null where the mean size is within the margin. Agreement between methods doesn't show that they're right.", "quantities": [{"quantity": "the barrier for one neutral atom to pass through, from where it lands on the upper face (0 where it falls into the opening; a low one can hide a deep trap, as it leaves out the energy to get away), in eV", "methods_and_checks": ["Plane-wave PAW DFT in our DFT code, on a neutral, free-standing sheet. r²SCAN+rVV10 (in TaS₂ and NbS₂, rev-vdW-DF2) relaxed the minima and paths, which the learned potential PET-MAD-S 1.6 proposed, and the other functionals are single points at its structures. The barriers are unchecked, as we found no measured one for a metal's passage through a known opening. Against related measurements, mostly on supported sheets or bulk crystals, r²SCAN+rVV10 missed two of our marks. Taking a top under the free atom's energy plus 0.3 eV as passable, it gave 4 of 5 reported outcomes (3 of them inferred with DFT's help), but not the only one that was blocked, Au at bilayer silica. For K on graphene it gave a binding 46% (0.46 eV) stronger, and a height just over 7% lower, than those on graphite, against marks of 25% and 7%. It met our marks on 6 bond lengths in graphene's holes (1.2% off on average; 4 are EXAFS fits of N-doped carbon powders) and on adatoms' sites and magnetism (5 of 6 right, but not Co's site). The search can miss a lower path or minimum. A second one, with other random starts and twice the effort, moved 5 of 58 random cases' barriers by over 0.1 eV: one down by 0.4 eV (53%), and four up by 8 to 14%. Another learned potential led DFT to a barrier over 0.1 eV lower in 2 of 27 (by 4 to 5%), and to such a deeper minimum in 1 of 28 (by 7% of its binding). Cells about twice as large moved 10 barriers by 0.05 eV on average (1.5% of their mean, but 45% of the smallest), and their binding energies by up to 7%, though the cases that depend most on the k-mesh weren't among them. In 4 cases VASP, on the same structures, differed by up to 0.02 eV in the barrier (at most 8%) and up to 0.13 eV in the binding energy (29% of that one)."], "members": [{"member": "Nb in place of one Mo", "note": "In r²SCAN+rVV10 the cell's moment is 2 μB at the upper landing and 0 at the top, so the barrier assumes that the spin changes freely on the way.", "r²SCAN+rVV10": 6.71, "HSE06+rVV10": 6.13, "rev-vdW-DF2": 6.46, "RPBE": 6.85}, {"member": "O in place of both S atoms of one column", "note": "In r²SCAN+rVV10 the cell's moment is 3 μB at the upper landing and 1 at the top, so the barrier assumes that the spin changes freely on the way. The program couldn't confirm that the top is a first-order saddle.", "r²SCAN+rVV10": 6.1, "HSE06+rVV10": 5.19, "rev-vdW-DF2": 5.86, "RPBE": 6.46}, {"member": "O in place of one S of the upper face", "note": "In r²SCAN+rVV10 the cell's moment is 3 μB at the upper landing and 1 at the top, so the barrier assumes that the spin changes freely on the way.", "r²SCAN+rVV10": 6.28, "HSE06+rVV10": 5.47, "rev-vdW-DF2": 6.0, "RPBE": 6.55}, {"member": "Re in place of one Mo", "note": "A trap lies on the path, out of which the atom has to climb about 6.3 eV in r²SCAN+rVV10, more than the barrier from above. The finer k-mesh moved r²SCAN+rVV10's binding energy from 0.56 to 0.70 eV, so it probably depends on the cell's size too.", "r²SCAN+rVV10": 5.72, "HSE06+rVV10": 4.8, "rev-vdW-DF2": 5.84, "RPBE": 6.16}, {"member": "a 21.8° tilt boundary of pentagons and heptagons, with Mo–Mo bonds", "note": "At the top an electronic state lies 0.06 eV under the one that the band followed. Its energy is given, though the structure isn't that state's own saddle.", "r²SCAN+rVV10": 2.36, "HSE06+rVV10": 2.04, "rev-vdW-DF2": 2.43, "RPBE": 2.58}, {"member": "a 21.8° tilt boundary of pentagons and heptagons, with S–S bonds", "r²SCAN+rVV10": 1.43, "HSE06+rVV10": 1.0, "rev-vdW-DF2": 1.11, "RPBE": 1.49}, {"member": "no defect", "r²SCAN+rVV10": 6.15, "HSE06+rVV10": 5.39, "rev-vdW-DF2": 6.07, "RPBE": 6.45}, {"member": "one Mo vacancy", "note": "A trap lies on the path, out of which the atom has to climb about 2.6 eV in r²SCAN+rVV10, more than the barrier from above. In r²SCAN+rVV10 the cell's moment is 3 μB at the upper landing and 1 at the top, so the barrier assumes that the spin changes freely on the way. In r²SCAN+rVV10 the opening holds the atom 4.2 eV more tightly than the perfect sheet does, so getting away costs more than passing.", "r²SCAN+rVV10": 1.41, "HSE06+rVV10": 1.32, "rev-vdW-DF2": 1.28, "RPBE": 1.44}, {"member": "one S vacancy in the upper face", "r²SCAN+rVV10": 7.78, "HSE06+rVV10": 7.6, "rev-vdW-DF2": 7.61, "RPBE": 7.53}, {"member": "two S vacancies, one in each face and as close as they can be", "r²SCAN+rVV10": 3.57, "HSE06+rVV10": 2.93, "rev-vdW-DF2": 3.71, "RPBE": 4.04}, {"member": "two neighbouring S vacancies in the upper face", "r²SCAN+rVV10": 6.34, "HSE06+rVV10": 6.42, "rev-vdW-DF2": 6.29, "RPBE": 6.06}, {"member": "a vacancy of one Mo and three of its S neighbours (cut from the upper face)", "note": "In r²SCAN+rVV10 the opening holds the atom 2.3 eV more tightly than the perfect sheet does, so getting away costs more than passing.", "r²SCAN+rVV10": 1.13, "HSE06+rVV10": 1.19, "rev-vdW-DF2": 1.14, "RPBE": 1.01}, {"member": "two neighbouring empty S columns", "note": "In r²SCAN+rVV10 the opening holds the atom 3.0 eV more tightly than the perfect sheet does, so getting away costs more than passing.", "r²SCAN+rVV10": 2.66, "HSE06+rVV10": 2.05, "rev-vdW-DF2": 2.8, "RPBE": 3.14}, {"member": "three empty S columns about one ring", "note": "In r²SCAN+rVV10 the opening holds the atom 4.1 eV more tightly than the perfect sheet does, so getting away costs more than passing.", "r²SCAN+rVV10": 1.52, "HSE06+rVV10": 0.73, "rev-vdW-DF2": 1.77, "RPBE": 2.23}, {"member": "a vacancy of one Mo and all its six S neighbours", "note": "From above the atom relaxes as far as it does from below, so no barrier was found on the way in. What holds it back is the depth of its minimum. In r²SCAN+rVV10 the opening holds the atom 6.6 eV more tightly than the perfect sheet does, so getting away costs more than passing. ", "r²SCAN+rVV10": 0.0}], "agreement": {"margin": 0.1, "all methods": {"on_each_member's_sign": {"agree": 14, "disagree": 0}, "on_each_pair's_order": {"agree": 76, "disagree": 8, "too_close_to_tell": 7}}, "HSE06+rVV10 against r²SCAN+rVV10": {"on_each_member's_sign": {"agree": 14, "disagree": 0}, "on_each_pair's_order": {"agree": 81, "disagree": 4, "too_close_to_tell": 6}, "mean_difference": -0.493, "mean_absolute_difference_as_percent_of_the_mean_size": 12.1, "mean_absolute_difference_in_changes_between_members_as_percent_of_their_mean_size": 14.7}, "rev-vdW-DF2 against r²SCAN+rVV10": {"on_each_member's_sign": {"agree": 14, "disagree": 0}, "on_each_pair's_order": {"agree": 84, "disagree": 0, "too_close_to_tell": 7}, "mean_difference": -0.0564, "mean_absolute_difference_as_percent_of_the_mean_size": 3.8, "mean_absolute_difference_in_changes_between_members_as_percent_of_their_mean_size": 7.8}, "RPBE against r²SCAN+rVV10": {"on_each_member's_sign": {"agree": 14, "disagree": 0}, "on_each_pair's_order": {"agree": 82, "disagree": 2, "too_close_to_tell": 7}, "mean_difference": 0.202, "mean_absolute_difference_as_percent_of_the_mean_size": 7.0, "mean_absolute_difference_in_changes_between_members_as_percent_of_their_mean_size": 12.3}}}, {"quantity": "the atom's binding energy in the deepest minimum that was found at the opening with the sheet's atoms in their places, from the free atom (positive where it binds), in eV", "methods_and_checks": ["Plane-wave PAW DFT in our DFT code, on a neutral, free-standing sheet. r²SCAN+rVV10 (in TaS₂ and NbS₂, rev-vdW-DF2) relaxed the minima and paths, which the learned potential PET-MAD-S 1.6 proposed, and the other functionals are single points at its structures. The barriers are unchecked, as we found no measured one for a metal's passage through a known opening. Against related measurements, mostly on supported sheets or bulk crystals, r²SCAN+rVV10 missed two of our marks. Taking a top under the free atom's energy plus 0.3 eV as passable, it gave 4 of 5 reported outcomes (3 of them inferred with DFT's help), but not the only one that was blocked, Au at bilayer silica. For K on graphene it gave a binding 46% (0.46 eV) stronger, and a height just over 7% lower, than those on graphite, against marks of 25% and 7%. It met our marks on 6 bond lengths in graphene's holes (1.2% off on average; 4 are EXAFS fits of N-doped carbon powders) and on adatoms' sites and magnetism (5 of 6 right, but not Co's site). The search can miss a lower path or minimum. A second one, with other random starts and twice the effort, moved 5 of 58 random cases' barriers by over 0.1 eV: one down by 0.4 eV (53%), and four up by 8 to 14%. Another learned potential led DFT to a barrier over 0.1 eV lower in 2 of 27 (by 4 to 5%), and to such a deeper minimum in 1 of 28 (by 7% of its binding). Cells about twice as large moved 10 barriers by 0.05 eV on average (1.5% of their mean, but 45% of the smallest), and their binding energies by up to 7%, though the cases that depend most on the k-mesh weren't among them. In 4 cases VASP, on the same structures, differed by up to 0.02 eV in the barrier (at most 8%) and up to 0.13 eV in the binding energy (29% of that one)."], "members": [{"member": "Nb in place of one Mo", "r²SCAN+rVV10": 1.39, "HSE06+rVV10": 1.59, "rev-vdW-DF2": 1.47, "RPBE": 0.85}, {"member": "O in place of both S atoms of one column", "note": "The program couldn't confirm that the top is a first-order saddle.", "r²SCAN+rVV10": 0.35, "HSE06+rVV10": 0.38, "rev-vdW-DF2": 0.42, "RPBE": -0.11}, {"member": "O in place of one S of the upper face", "r²SCAN+rVV10": 0.39, "HSE06+rVV10": 0.42, "rev-vdW-DF2": 0.46, "RPBE": -0.11}, {"member": "Re in place of one Mo", "note": "In r²SCAN+rVV10 a minimum with an atom of the sheet out of its place lies 0.67 eV deeper. The finer k-mesh moved r²SCAN+rVV10's binding energy from 0.56 to 0.70 eV, so it probably depends on the cell's size too.", "r²SCAN+rVV10": 0.7, "HSE06+rVV10": 0.62, "rev-vdW-DF2": 1.1, "RPBE": 0.37}, {"member": "a 21.8° tilt boundary of pentagons and heptagons, with Mo–Mo bonds", "note": "At the top an electronic state lies 0.06 eV under the one that the band followed. Its energy is given, though the structure isn't that state's own saddle.", "r²SCAN+rVV10": 1.98, "HSE06+rVV10": 2.59, "rev-vdW-DF2": 2.08, "RPBE": 1.16}, {"member": "a 21.8° tilt boundary of pentagons and heptagons, with S–S bonds", "r²SCAN+rVV10": 0.85, "HSE06+rVV10": 1.08, "rev-vdW-DF2": 0.84, "RPBE": 0.16}, {"member": "no defect", "r²SCAN+rVV10": 0.28, "HSE06+rVV10": 0.3, "rev-vdW-DF2": 0.49, "RPBE": -0.2}, {"member": "one Mo vacancy", "r²SCAN+rVV10": 4.53, "HSE06+rVV10": 5.62, "rev-vdW-DF2": 4.38, "RPBE": 3.37}, {"member": "one S vacancy in the upper face", "r²SCAN+rVV10": 3.21, "HSE06+rVV10": 3.69, "rev-vdW-DF2": 3.35, "RPBE": 2.33}, {"member": "two S vacancies, one in each face and as close as they can be", "r²SCAN+rVV10": 2.89, "HSE06+rVV10": 3.37, "rev-vdW-DF2": 3.03, "RPBE": 2.06}, {"member": "two neighbouring S vacancies in the upper face", "r²SCAN+rVV10": 3.25, "HSE06+rVV10": 3.75, "rev-vdW-DF2": 3.38, "RPBE": 2.38}, {"member": "a vacancy of one Mo and three of its S neighbours (cut from the upper face)", "r²SCAN+rVV10": 2.59, "HSE06+rVV10": 2.98, "rev-vdW-DF2": 2.79, "RPBE": 1.81}, {"member": "two neighbouring empty S columns", "r²SCAN+rVV10": 3.29, "HSE06+rVV10": 3.84, "rev-vdW-DF2": 3.39, "RPBE": 2.42}, {"member": "three empty S columns about one ring", "r²SCAN+rVV10": 4.36, "HSE06+rVV10": 4.56, "rev-vdW-DF2": 4.62, "RPBE": 3.66}, {"member": "a vacancy of one Mo and all its six S neighbours", "r²SCAN+rVV10": 6.92, "HSE06+rVV10": 7.09, "rev-vdW-DF2": 7.15, "RPBE": 6.18}], "agreement": {"margin": 0.1, "all methods": {"on_each_member's_sign": {"agree": 12, "disagree": 3}, "on_each_pair's_order": {"agree": 97, "disagree": 2, "too_close_to_tell": 6}}, "HSE06+rVV10 against r²SCAN+rVV10": {"on_each_member's_sign": {"agree": 15, "disagree": 0}, "on_each_pair's_order": {"agree": 100, "disagree": 0, "too_close_to_tell": 5}, "mean_difference": 0.327, "mean_absolute_difference_as_percent_of_the_mean_size": 13.7, "mean_absolute_difference_in_changes_between_members_as_percent_of_their_mean_size": 15.8}, "rev-vdW-DF2 against r²SCAN+rVV10": {"on_each_member's_sign": {"agree": 15, "disagree": 0}, "on_each_pair's_order": {"agree": 97, "disagree": 2, "too_close_to_tell": 6}, "mean_difference": 0.131, "mean_absolute_difference_as_percent_of_the_mean_size": 6.2, "mean_absolute_difference_in_changes_between_members_as_percent_of_their_mean_size": 6.4}, "RPBE against r²SCAN+rVV10": {"on_each_member's_sign": {"agree": 12, "disagree": 3}, "on_each_pair's_order": {"agree": 97, "disagree": 2, "too_close_to_tell": 6}, "mean_difference": -0.71, "mean_absolute_difference_as_percent_of_the_mean_size": 28.8, "mean_absolute_difference_in_changes_between_members_as_percent_of_their_mean_size": 11.4}}}]}